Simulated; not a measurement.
{"formula": "Na2CuScF7", "space_group": "Pnma", "property": "altermagnetism and spin splitting", "method": {"name": "r²SCAN+U (U = 3 eV on Cu)", "program": "dft", "known_error": "Its classing of a given order agreed with a second analysis for all 137 antiferromagnets in our tests, and r²SCAN overstated the largest splitting by 40% in the one metal that we set against photoemission (Yang et al., arXiv:2405.12575)."}, "notes": ["These values belong to the calculated collinear order, which may well not be the real one, and another order would have others.", "The remaining notes are on the crystal's structure and ground state.", "In our tests on five chlorides and bromides, the gap in r²SCAN with a U was up to 1.5 eV too narrow. We have tested no fluoride, whose gap may be several eV too narrow.", "r²SCAN+U can choose the wrong magnetic order, or give one to a crystal that really has none."], "caution": "Some of these results are doubtful; see the notes after them.", "values": {"is_altermagnet": true, "largest_spin_moment_within_a_sphere_μB": 0.81, "wave_type": "d", "mean_splitting_in_the_top_1_eV_of_filled_states_eV": 0.004, "mean_splitting_in_the_bottom_1_eV_of_empty_states_eV": 0.001, "largest_splitting_in_those_filled_states_eV": 0.02, "is_clearly_below_other_sorts_of_order": false, "best_other_order_less_best_altermagnet_meV_per_magnetic_atom": 0.0}, "structure": {"cell": {"a": 10.165, "b": 7.23, "c": 7.484}, "sites": [["Na", "4a", 0, 0, 0], ["Na", "4c", 0.2399, 0.25, 0.2769], ["Cu", "4b", 0, 0, 0.5], ["Sc", "4c", 0.2225, 0.25, 0.7503], ["F", "4c", 0.082, 0.25, 0.5106], ["F", "4c", 0.1431, 0.25, 0.0019], ["F", "4c", 0.3457, 0.25, 0.5421], ["F", "8d", 0.1246, -0.0004, 0.7342], ["F", "8d", 0.1395, 0.5594, 0.3454]], "relaxed_in": "r²SCAN+U (U = 3 eV on Cu)", "starting_structure": "a measured one from the Crystallography Open Database"}, "ground_state": {"method": "r²SCAN+U", "program": "dft", "energy_above_hull_meV_per_atom": 10, "magnetic_order": "antiferromagnetic"}, "notes_on_the_results": {"notes": ["In the calculated order, spins are opposed in all of the Cu–Cu pairs at 3.61 Å. The real crystal's pattern can be another.", "It is an altermagnet, of d-wave type. No translation or inversion takes one spin's atoms to the other's, but a twofold screw rotation does. So the two spins' bands are split, with a sign that changes across two surfaces through Γ. Of the orders that were searched, the best that isn't an altermagnet lies within 0.5 meV per Cu of it, which is too close to rank. That compares the best order of each sort on the structure and k-points of the search's rougher runs, and so leaves out what each gains by relaxing. An order that alternates from cell to cell is no altermagnet. For each of the 7 distinct ways to double the cell, the one that is most like this order was also run, with no atom moved from this order's own relaxed structure. The lowest of those, which alternates across the (100) planes, lies within 0.5 meV per Cu of it, which is too close to rank. The energy that is given for the best other order counts the lowest of the doubled cells too.", "The splittings leave out spin–orbit coupling, and are between each band and the same band of the other spin at its k-point. A mean splitting is over a mesh of 251 k-points that is skewed to keep off the planes where symmetry allows no splitting. The largest splitting found in the top 1 eV of the filled states is 0.020 eV, between −0.14 and −0.12 eV from the valence top, at a point near k = (0, 0.35, 0.26). Bands are paired in order of energy, which understates a splitting where they cross. Here k is in the reciprocal axes of the conventional cell.", "The remaining notes are on the crystal's structure and ground state.", "The crystal's relaxation moved far from the starting structure.", "Its volume ends 6% smaller than in the measured structure from which it began, which is beyond the usual error."]}, "run_times": {"this_property": ["r²SCAN+U single point with band energies (44 atoms, 72 k-points, bands at 125 k-points, spin-polarised): 1.8 min on 16 vCPUs (AMD EPYC).", "r²SCAN+U single point, 8 runs (spin-polarised): from 26 s (44 atoms, 32 k-points) to 86 s (88 atoms, 16 k-points) on 16 vCPUs (AMD EPYC), summing to 8.9 min.", "Together these used 2.8 vCPU-hours."]}}